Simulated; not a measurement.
{"material": "amorphous Hf₅₆La₃₀Si₁₄ oxide", "family": "amorphous high-κ oxides", "design": {"base": "Hf", "second": "La", "second_percent": 30, "third": "Si", "third_percent": 14, "fourth": null, "fourth_percent": 0, "nitrogen": 0}, "nominal_atomic_percent": {"Hf": 19.65, "La": 10.53, "O": 64.91, "Si": 4.91}, "method": "One cell of this glass, which learned potentials quenched from the melt and DFT then relaxed. One cell's values scatter about the glass's. Springs kept the hot anions from pairing. So fast a quench leaves more disorder than a real glass has, and the composition may really crystallise or unmix. VASP then calculated the cells in r²SCAN+rVV10 at one k-point, without spin. A cell counts as relaxed if no force is over 0.15 eV/Å. A learned potential proposes how the ions follow a strain or a field, and directions in which it slides are pinned. That can leave one cell's modulus a fifth too high. The moduli are Voigt's averages, an upper bound. Neighbours are counted within 1.32 times the cation's usual distance to its three nearest anions, and their means are over the cations. The mean bond length averages each kind of bond's median. The formation energy is from the elements' crystals and molecules, whose runs had their own cutoff and k-meshes, with no correction. The electrons' responses are plain r²SCAN's. The spectrum is of independent electrons on a finer mesh, with the empty bands raised by HSE06's shift. Tauc's line is fitted where α is 30,000 to 200,000 per cm, and no gap is given where it ends well below the cells' lowest transitions. The index is at 633 nm, from ε∞ in a finite field, with that spectrum's dispersion.", "check_against_measurements": {"summary": "Against measurements on dense films and bulk glasses of oxides and oxynitrides, this method's mean error, and its root-mean-square error in a change, were: density 1% low and 5% (45 cases); Young's modulus 18% low and 21% (29 cases); index 1% high and 3% (34 cases); dielectric constant κ 3% low and 37% (76 cases); Tauc gap 13% low and 23% (31 cases, and 1 with no value). Over amorphous materials of all sorts, they were 1% high and 2% for 50 bond lengths, and 1% high and 13% for 53 coordination numbers. No formation energy or thermal conductivity was compared.", "properties": {"density": {"bar": "met", "least_change_taken_as_resolved": "12%"}, "Young's modulus": {"bar": "missed, with an error in a change of 21% (23% among films), against a bar of 11% and 64% for predicting no change", "least_change_taken_as_resolved": "26%"}, "refractive index": {"bar": "missed, with an error in a change of 4.1% among films, against a bar of 3.5% and 19% for predicting no change", "least_change_taken_as_resolved": "7%"}, "dielectric constant κ": {"bar": "missed, with an error in a change of 37% (45% among films), against a bar of 15% and 90% for predicting no change", "least_change_taken_as_resolved": "57%"}, "Tauc gap": {"bar": "missed, with an error in a change of 23%, against a bar of 9% and 39% for predicting no change", "least_change_taken_as_resolved": "26%"}, "mean bond length": {"bar": "missed, with an error in a change of 2.7% among films, against a bar of 2% and 22% for predicting no change", "least_change_taken_as_resolved": "4%"}, "mean coordination number": {"bar": "missed, with an error in a change of 13% (15% among films), against a bar of 10% and 69% for predicting no change", "least_change_taken_as_resolved": "17%"}}}, "known_limit": "In the comparison with measurements, five of nine films with much La or Zr had a calculated κ of 1.6 to 1.8 times the measured one, though two of LaLuO₃ had a third too little. So a rise in κ that comes from adding either may not be real.", "atoms_in_the_cell": {"Hf": 19, "La": 10, "O": 63, "Si": 5}, "density_g_per_cm3": 7.438, "youngs_modulus_gpa": 129.227, "mean_coordination": 6.147, "mean_bond_length_angstrom": 2.188, "formation_energy_ev_per_atom": -3.669, "static_dielectric_constant": 17.875, "refractive_index": 1.993, "tauc_gap_ev": 5.792, "bulk_modulus_gpa": 108.824, "shear_modulus_gpa": 49.623, "electronic_dielectric_constant": 3.871, "hse06_gap_between_levels_at_gamma_ev": 5.606, "failures": [], "structure_from_the_learned_potential": {"cubic_cell_side_angstrom": 11.002, "positions_angstrom": {"Hf": [[10.046, 8.112, 6.081], [3.367, 3.783, 1.094], [9.722, 1.84, 0.936], [5.861, 1.898, 3.29], [9.031, 2.666, 3.894], [5.941, 7.628, 6.058], [1.03, 10.543, 7.548], [6.799, 3.274, 7.738], [3.613, 2.042, 6.453], [4.94, 8.599, 9.446], [1.378, 2.338, 9.552], [4.218, 1.274, 9.512], [5.139, 6.731, 1.083], [0.752, 4.83, 6.435], [10.908, 5.172, 0.331], [0.02, 9.649, 2.707], [1.451, 7.363, 8.327], [8.535, 10.741, 5.032], [10.64, 8.298, 10.804]], "La": [[8.358, 6.776, 2.631], [3.034, 9.099, 4.925], [8.818, 0.019, 8.77], [7.981, 6.877, 8.964], [1.329, 1.82, 4.015], [6.927, 3.641, 0.281], [7.784, 10.058, 1.057], [3.129, 10.131, 1.158], [3.775, 4.887, 4.366], [4.24, 5.245, 8.545]], "O": [[0.023, 1.326, 10.548], [4.288, 1.771, 4.578], [5.588, 9.232, 4.846], [1.361, 5.556, 4.612], [7.035, 4.688, 9.023], [0.819, 6.681, 10.148], [7.533, 4.479, 6.3], [6.705, 6.367, 4.6], [7.295, 10.848, 6.657], [9.985, 10.052, 6.893], [9.444, 6.514, 10.891], [2.227, 0.452, 8.931], [5.671, 10.985, 2.47], [4.98, 0.813, 7.504], [8.66, 2.357, 7.806], [0.112, 3.713, 8.275], [1.271, 8.656, 6.61], [9.809, 0.097, 1.99], [5.897, 2.364, 9.429], [1.549, 4.002, 10.876], [4.506, 10.468, 10.25], [10.119, 6.75, 4.491], [4.94, 9.259, 7.209], [3.042, 1.951, 0.001], [6.343, 7.587, 10.46], [6.589, 10.034, 8.906], [3.351, 7.591, 8.698], [2.547, 3.361, 2.821], [0.01, 1.325, 7.765], [9.618, 8.49, 1.652], [8.498, 4.619, 3.893], [6.829, 5.628, 1.427], [9.516, 3.773, 0.207], [5.101, 2.797, 1.631], [4.132, 9.083, 2.923], [3.85, 5.618, 2.2], [1.699, 10.693, 3.201], [1.228, 7.963, 3.476], [2.173, 3.336, 5.828], [9.973, 9.335, 4.44], [8.208, 1.03, 10.853], [10.004, 1.06, 4.747], [8.132, 7.909, 6.589], [0.073, 5.871, 2.202], [5.006, 3.585, 6.821], [2.149, 5.537, 7.598], [4.141, 6.927, 5.565], [8.971, 9.119, 10.063], [3.123, 2.771, 8.43], [3.953, 8.113, 0.211], [7.886, 2.35, 2.219], [4.594, 4.997, 10.827], [7.449, 1.494, 4.58], [5.85, 6.968, 7.963], [6.005, 3.873, 4.123], [10.305, 3.372, 5.905], [0.977, 9.286, 0.915], [10.753, 6.511, 7.222], [7.554, 9.817, 3.521], [10.581, 2.714, 2.646], [2.291, 0.35, 6.129], [0.55, 9.108, 9.06], [6.313, 8.214, 2.173]], "Si": [[10.186, 2.678, 7.384], [5.802, 9.448, 3.223], [7.147, 4.814, 4.784], [5.951, 10.492, 7.469], [0.494, 6.537, 3.64]]}}, "structure_relaxed_by_dft": {"cubic_cell_side_angstrom": 10.98, "positions_angstrom": {"Hf": [[10.036, 8.099, 6.075], [3.361, 3.799, 1.098], [9.689, 1.823, 0.924], [5.857, 1.902, 3.272], [9.019, 2.65, 3.881], [5.944, 7.629, 6.058], [1.042, 10.52, 7.538], [6.778, 3.255, 7.711], [3.599, 2.033, 6.449], [4.938, 8.578, 9.434], [1.37, 2.339, 9.539], [4.203, 1.277, 9.517], [5.139, 6.711, 1.085], [0.728, 4.834, 6.412], [10.882, 5.148, 0.33], [0.01, 9.644, 2.705], [1.44, 7.334, 8.317], [8.516, 10.71, 5.017], [10.629, 8.282, 10.788]], "La": [[8.353, 6.766, 2.618], [3.03, 9.066, 4.929], [8.81, 0.014, 8.745], [7.978, 6.866, 8.947], [1.328, 1.832, 4.021], [6.918, 3.628, 0.263], [7.737, 10.014, 1.02], [3.121, 10.105, 1.163], [3.785, 4.846, 4.39], [4.232, 5.243, 8.503]], "O": [[0.016, 1.3, 10.517], [4.277, 1.805, 4.562], [5.574, 9.223, 4.849], [1.387, 5.557, 4.609], [7.02, 4.687, 8.98], [0.824, 6.662, 10.141], [7.533, 4.461, 6.285], [6.713, 6.37, 4.599], [7.281, 10.839, 6.648], [9.976, 10.046, 6.858], [9.427, 6.497, 10.88], [2.237, 0.441, 8.92], [5.645, 10.961, 2.456], [4.976, 0.828, 7.504], [8.638, 2.342, 7.783], [0.097, 3.71, 8.262], [1.256, 8.623, 6.596], [9.75, 0.092, 1.986], [5.875, 2.378, 9.407], [1.556, 4.001, 10.845], [4.516, 10.45, 10.24], [10.112, 6.719, 4.505], [4.902, 9.256, 7.192], [3.02, 1.938, 0.019], [6.358, 7.598, 10.464], [6.583, 9.988, 8.884], [3.334, 7.582, 8.686], [2.528, 3.375, 2.816], [0.025, 1.321, 7.749], [9.598, 8.48, 1.643], [8.508, 4.612, 3.875], [6.824, 5.605, 1.426], [9.488, 3.754, 0.186], [5.079, 2.789, 1.62], [4.123, 9.05, 2.925], [3.863, 5.6, 2.21], [1.691, 10.69, 3.192], [1.219, 7.962, 3.468], [2.159, 3.335, 5.832], [9.925, 9.286, 4.414], [8.169, 1.025, 10.817], [9.998, 1.034, 4.71], [8.11, 7.921, 6.578], [0.079, 5.855, 2.198], [4.985, 3.595, 6.786], [2.125, 5.518, 7.589], [4.148, 6.891, 5.582], [8.957, 9.098, 10.037], [3.108, 2.756, 8.415], [3.947, 8.09, 0.209], [7.857, 2.344, 2.21], [4.578, 5.005, 10.791], [7.437, 1.482, 4.57], [5.837, 6.989, 7.969], [6.018, 3.869, 4.103], [10.286, 3.348, 5.874], [0.971, 9.288, 0.915], [10.699, 6.498, 7.24], [7.531, 9.792, 3.503], [10.556, 2.705, 2.62], [2.305, 0.338, 6.117], [0.538, 9.094, 9.041], [6.296, 8.185, 2.176]], "Si": [[10.166, 2.667, 7.363], [5.791, 9.429, 3.222], [7.158, 4.815, 4.768], [5.936, 10.477, 7.456], [0.504, 6.522, 3.635]]}}, "run_times": ["melt and quench on the learned potential PET-MAD-S 1.6 (with VASP's single points, to correct its pressure), 6 runs (97 to 102 atoms): 4,746 to 8,978 s each on 4 vCPUs (Intel Xeon).", "r²SCAN+rVV10 relaxation in VASP, 6 runs (97 to 102 atoms): 597 to 1,633 s each on 16 vCPUs (AMD EPYC, Intel Xeon).", "r²SCAN response to a field in VASP, 4 runs (97 to 102 atoms): 1,773 to 4,221 s each on 16 vCPUs (AMD EPYC, Intel Xeon).", "r²SCAN+rVV10 force constants in VASP, 4 runs (97 to 102 atoms): 975 to 2,017 s each on 16 vCPUs (AMD EPYC).", "r²SCAN+rVV10 elastic constants in VASP, 6 runs (97 to 102 atoms): 1,821 to 9,295 s each on 16 vCPUs (AMD EPYC, Intel Xeon).", "HSE06 levels in VASP, 4 runs (97 to 102 atoms): 374 to 515 s each on 16 vCPUs (AMD EPYC, Intel Xeon).", "r²SCAN optical spectrum in VASP, 4 runs (97 to 102 atoms): 1,276 to 1,718 s each on 16 vCPUs (AMD EPYC)."]}